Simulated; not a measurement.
{"formula": "Yb2MnSe4", "space_group": "Fd-3m", "property": "band gap", "method": {"name": "HSE06, without phonons or spin–orbit coupling", "program": "dft", "known_error": "In our tests on 44 magnetic insulators of 3d metals, HSE06 missed the measured gap, mostly an edge of absorption, by 0.7 eV on average, and was usually too wide."}, "notes": ["The least direct gap is taken within one spin.", "HSE06 can hold up moments and open a false gap in a compound that is really a metal, as many with one d electron or a mixed valence are.", "HSE06 with spin–orbit coupling isn't set up here for magnets.", "Spin–orbit coupling, which is left out, splits a partly filled f shell, and may change this gap markedly.", "The remaining notes are on the crystal's structure and ground state.", "r²SCAN binds trivalent Yb too weakly, by about 0.6 eV for each Yb atom beyond its usual error, and divalent YbCl₂ by 0.4, in our tests against measurement. It also puts Yb's filled 4f levels too high, which narrows the gap of a compound of divalent Yb or closes it.", "r²SCAN+rVV10 can give a metal moments that are too large, or that the real one lacks, and can choose the wrong order."], "caution": "Some of these results are doubtful; see the notes after them.", "values": {"band_gap_eV": 1.13, "gap_type": "indirect", "valence_top_at": "Γ", "conduction_bottom_at": "L", "least_direct_gap_eV": 1.2, "least_direct_gap_at": "Γ", "band_gap_with_spin_orbit_eV": null}, "structure": {"origin_choice": 2, "cell": {"a": 11.393}, "sites": [["Yb", "16c", 0, 0, 0], ["Mn", "8b", 0.375, 0.375, 0.375], ["Se", "32e", 0.2475, 0.2475, 0.2475]], "relaxed_in": "r²SCAN+rVV10", "starting_structure": "a calculated one from the Materials Project"}, "ground_state": {"method": "r²SCAN+rVV10", "program": "dft", "energy_above_hull_meV_per_atom": 76, "band_gap_eV": 0.0, "band_gap_with_spin_orbit_eV": 0.0, "magnetic_order": "ferrimagnetic"}, "notes_on_the_results": {"notes": ["Both edges belong to the majority spin.", "HSE06's state is the lower of two that were found with the d or f orbitals filled differently, by 73 meV per atom.", "The structure was relaxed as a metal's, since r²SCAN+rVV10 leaves it no gap.", "The remaining notes are on the crystal's structure and ground state.", "With an open 4f shell on Yb, the crystal may really have a gap: in our tests r²SCAN left none in NaYbS₂, to which HSE06 gave 2.2 eV.", "Spin–orbit coupling takes the ground state's density of states at the Fermi level from 0.58 to 0.74 per eV per atom. So large a change may come from a sharp peak, and is then unreliable."]}, "run_times": {"this_property": ["HSE06 single point with band energies, 2 runs (14 atoms, 50 k-points, bands at 5 k-points, spin-polarised): 15 to 20 min each on 32 vCPUs (AMD EPYC).", "PBEsol+U single point, 2 runs (14 atoms, 2×2×2 k-mesh, spin-polarised): 25 s to 3.0 min each on 4 vCPUs (AMD EPYC).", "PBEsol+U search for the lowest filling of the orbitals (14 atoms, 2×2×2 k-mesh, spin-polarised, light settings): 17 s on 4 vCPUs (AMD EPYC).", "Together these used 18 vCPU-hours."]}}